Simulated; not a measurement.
{"formula": "NiAs2O4", "space_group": "P4_2/mbc", "property": "infrared spectrum", "method": {"name": "r²SCAN+U (U = 2.4 eV on Ni), from the harmonic vibrations at Γ and the Born charges, with those charges from Berry phases, and with the electronic permittivity in HSE06", "program": "dft", "known_error": "In our tests of r²SCAN on 200 measured infrared and Raman lines of 41 crystals, half of the frequencies were within 1.6% and nine in ten within 7%, soft ones worst, but no intensity was compared with a measurement; none of those tests was on a magnet."}, "notes": ["By symmetry, the optical modes are 5A1g + 7B1g + 5B2g + 9Eg, seen in Raman spectra alone; 4A2u + 12Eu, seen in infrared spectra alone; and 3A1u + 7A2g + 5B1u + 3B2u, seen in neither.", "Only a few kinds of bond are examined in naming a mode's motion, so it may also stretch others.", "The lines are at their harmonic, transverse frequencies. Stability away from Γ wasn't calculated. Intensities are areas, averaged over directions and for a mole of the formula as it's written. A relative one has the largest as 100, and is null where symmetry forbids the line. Brackets give the direction of the field that is absorbed. Only the main shares of the kinetic energy are given.", "The remaining notes are on the crystal's structure and ground state.", "In our tests on oxides of divalent Mn or Ni, the gap in r²SCAN with a U was mostly too narrow, by up to 1.8 eV.", "r²SCAN+U can choose the wrong magnetic order, or give one to a crystal that really has none."], "caution": "Some of these results are doubtful; see the notes after them.", "values": {"infrared_active_lines": 16, "strongest_line_cm-1": 454, "its_intensity_km_per_mol": 1722, "total_intensity_km_per_mol": 4620, "highest_polar_longitudinal_frequency_cm-1": 800, "lines": [{"frequency_cm-1": 57, "symmetry": "B1g", "relative_intensity": null, "raman_active": true, "kinetic_energy": "As 71%, O 29%"}, {"frequency_cm-1": 79, "symmetry": "Eg", "relative_intensity": null, "raman_active": true, "kinetic_energy": "As 84%"}, {"frequency_cm-1": 91, "symmetry": "B1u", "relative_intensity": null, "raman_active": false, "kinetic_energy": "As 79%, O 19%"}, {"frequency_cm-1": 107, "symmetry": "A2g", "relative_intensity": null, "raman_active": false, "kinetic_energy": "As 72%, O 27%"}, {"frequency_cm-1": 111, "symmetry": "Eu (⊥ c)", "relative_intensity": 0, "raman_active": false, "kinetic_energy": "As 65%, O 23%"}, {"frequency_cm-1": 120, "symmetry": "A2u (∥ c)", "relative_intensity": 2, "raman_active": false, "kinetic_energy": "O 48%, As 28%, Ni 24%"}, {"frequency_cm-1": 123, "symmetry": "B1u", "relative_intensity": null, "raman_active": false, "kinetic_energy": "Ni 51%, O 42%"}, {"frequency_cm-1": 133, "symmetry": "Eu (⊥ c)", "relative_intensity": 0, "raman_active": false, "kinetic_energy": "As 54%, Ni 27%, O 18%"}, {"frequency_cm-1": 140, "symmetry": "A2g", "relative_intensity": null, "raman_active": false, "kinetic_energy": "As 76%, O 19%"}, {"frequency_cm-1": 145, "symmetry": "A1g", "relative_intensity": null, "raman_active": true, "kinetic_energy": "As 76%, O 24%"}, {"frequency_cm-1": 150, "symmetry": "Eg", "relative_intensity": null, "raman_active": true, "kinetic_energy": "Ni 49%, O 37%"}, {"frequency_cm-1": 157, "symmetry": "Eg", "relative_intensity": null, "raman_active": true, "kinetic_energy": "O 52%, Ni 43%"}, {"frequency_cm-1": 163, "symmetry": "Eu (⊥ c)", "relative_intensity": 0, "raman_active": false, "kinetic_energy": "O 50%, As 41%"}, {"frequency_cm-1": 165, "symmetry": "B2g", "relative_intensity": null, "raman_active": true, "kinetic_energy": "As 73%, O 27%"}, {"frequency_cm-1": 165, "symmetry": "B1g", "relative_intensity": null, "raman_active": true, "kinetic_energy": "As 83%, O 17%"}, {"frequency_cm-1": 177, "symmetry": "B1u", "relative_intensity": null, "raman_active": false, "kinetic_energy": "O 74%, Ni 24%"}, {"frequency_cm-1": 201, "symmetry": "A1g", "relative_intensity": null, "raman_active": true, "kinetic_energy": "As 56%, O 44%"}, {"frequency_cm-1": 202, "symmetry": "A2g", "relative_intensity": null, "raman_active": false, "kinetic_energy": "O 70%, Ni 24%"}, {"frequency_cm-1": 206, "symmetry": "Eu (⊥ c)", "relative_intensity": 2, "raman_active": false, "kinetic_energy": "As 47%, Ni 36%, O 17%"}, {"frequency_cm-1": 206, "symmetry": "A2u (∥ c)", "relative_intensity": 0, "raman_active": false, "kinetic_energy": "O 63%, Ni 32%"}, {"frequency_cm-1": 216, "symmetry": "Eg", "relative_intensity": null, "raman_active": true, "kinetic_energy": "Ni 71%, O 24%"}, {"frequency_cm-1": 219, "symmetry": "B2g", "relative_intensity": null, "raman_active": true, "kinetic_energy": "As 74%, O 26%"}, {"frequency_cm-1": 248, "symmetry": "B1g", "relative_intensity": null, "raman_active": true, "kinetic_energy": "Ni 48%, O 48%"}, {"frequency_cm-1": 253, "symmetry": "A1u", "relative_intensity": null, "raman_active": false, "kinetic_energy": "As 83%, O 17%"}, {"frequency_cm-1": 263, "symmetry": "B2u", "relative_intensity": null, "raman_active": false, "kinetic_energy": "As 91%"}, {"frequency_cm-1": 267, "symmetry": "Eu (⊥ c)", "relative_intensity": 4, "raman_active": false, "kinetic_energy": "Ni 46%, As 32%, O 22%"}, {"frequency_cm-1": 281, "symmetry": "Eg", "relative_intensity": null, "raman_active": true, "kinetic_energy": "As 67%, Ni 28%"}, {"frequency_cm-1": 290, "symmetry": "Eu (⊥ c)", "relative_intensity": 0, "raman_active": false, "kinetic_energy": "O 63%, Ni 22%, As 15%"}, {"frequency_cm-1": 294, "symmetry": "B1g", "relative_intensity": null, "raman_active": true, "kinetic_energy": "O 72%, Ni 17%"}, {"frequency_cm-1": 333, "symmetry": "A2g", "relative_intensity": null, "raman_active": false, "kinetic_energy": "Ni 51%, O 38%"}, {"frequency_cm-1": 357, "symmetry": "A1g", "relative_intensity": null, "raman_active": true, "kinetic_energy": "O 58%, As 42%"}, {"frequency_cm-1": 381, "symmetry": "Eu (⊥ c)", "relative_intensity": 29, "raman_active": false, "kinetic_energy": "O 78%, As 16%"}, {"frequency_cm-1": 382, "symmetry": "Eg", "relative_intensity": null, "raman_active": true, "kinetic_energy": "O 99%"}, {"frequency_cm-1": 400, "symmetry": "Eu (⊥ c)", "relative_intensity": 1, "raman_active": false, "kinetic_energy": "O 54%, As 27%, Ni 18%"}, {"frequency_cm-1": 406, "symmetry": "B1g", "relative_intensity": null, "raman_active": true, "kinetic_energy": "O 52%, Ni 33%"}, {"frequency_cm-1": 408, "symmetry": "B2g", "relative_intensity": null, "raman_active": true, "kinetic_energy": "O 70%, As 30%"}, {"frequency_cm-1": 416, "symmetry": "A1u", "relative_intensity": null, "raman_active": false, "kinetic_energy": "O 83%, As 17%"}, {"frequency_cm-1": 431, "symmetry": "A2g", "relative_intensity": null, "raman_active": false, "kinetic_energy": "O 68%, Ni 19%"}, {"frequency_cm-1": 436, "symmetry": "B1u", "relative_intensity": null, "raman_active": false, "kinetic_energy": "O 78%, Ni 20%"}, {"frequency_cm-1": 441, "symmetry": "Eg", "relative_intensity": null, "raman_active": true, "kinetic_energy": "O 85%", "motion": "stretches As–O"}, {"frequency_cm-1": 445, "symmetry": "A2u (∥ c)", "relative_intensity": 21, "raman_active": false, "kinetic_energy": "O 77%, Ni 22%"}, {"frequency_cm-1": 454, "symmetry": "A2u (∥ c)", "relative_intensity": 100, "raman_active": false, "kinetic_energy": "O 89%", "motion": "stretches As–O"}, {"frequency_cm-1": 457, "symmetry": "Eg", "relative_intensity": null, "raman_active": true, "kinetic_energy": "O 88%", "motion": "stretches As–O"}, {"frequency_cm-1": 462, "symmetry": "B1u", "relative_intensity": null, "raman_active": false, "kinetic_energy": "O 87%", "motion": "stretches As–O"}, {"frequency_cm-1": 495, "symmetry": "B2u", "relative_intensity": null, "raman_active": false, "kinetic_energy": "O 94%"}, {"frequency_cm-1": 517, "symmetry": "A1g", "relative_intensity": null, "raman_active": true, "kinetic_energy": "O 84%, As 16%"}, {"frequency_cm-1": 519, "symmetry": "B2u", "relative_intensity": null, "raman_active": false, "kinetic_energy": "O 97%"}, {"frequency_cm-1": 534, "symmetry": "Eu (⊥ c)", "relative_intensity": 37, "raman_active": false, "kinetic_energy": "O 83%, As 15%"}, {"frequency_cm-1": 537, "symmetry": "Eg", "relative_intensity": null, "raman_active": true, "kinetic_energy": "O 96%"}, {"frequency_cm-1": 565, "symmetry": "A1u", "relative_intensity": null, "raman_active": false, "kinetic_energy": "O 100%"}, {"frequency_cm-1": 568, "symmetry": "B2g", "relative_intensity": null, "raman_active": true, "kinetic_energy": "O 90%"}, {"frequency_cm-1": 592, "symmetry": "A2g", "relative_intensity": null, "raman_active": false, "kinetic_energy": "O 89%", "motion": "stretches As–O"}, {"frequency_cm-1": 593, "symmetry": "Eu (⊥ c)", "relative_intensity": 4, "raman_active": false, "kinetic_energy": "O 90%", "motion": "stretches As–O"}, {"frequency_cm-1": 634, "symmetry": "B1g", "relative_intensity": null, "raman_active": true, "kinetic_energy": "O 93%", "motion": "stretches As–O"}, {"frequency_cm-1": 727, "symmetry": "Eu (⊥ c)", "relative_intensity": 64, "raman_active": false, "kinetic_energy": "O 89%", "motion": "stretches As–O"}, {"frequency_cm-1": 740, "symmetry": "B1g", "relative_intensity": null, "raman_active": true, "kinetic_energy": "O 89%", "motion": "stretches As–O"}, {"frequency_cm-1": 766, "symmetry": "Eu (⊥ c)", "relative_intensity": 3, "raman_active": false, "kinetic_energy": "O 88%", "motion": "stretches As–O"}, {"frequency_cm-1": 780, "symmetry": "A1g", "relative_intensity": null, "raman_active": true, "kinetic_energy": "O 90%", "motion": "stretches As–O"}, {"frequency_cm-1": 793, "symmetry": "A2g", "relative_intensity": null, "raman_active": false, "kinetic_energy": "O 89%", "motion": "stretches As–O"}, {"frequency_cm-1": 826, "symmetry": "B2g", "relative_intensity": null, "raman_active": true, "kinetic_energy": "O 87%", "motion": "stretches As–O"}]}, "structure": {"cell": {"a": 8.263, "c": 5.642}, "sites": [["Ni", "4d", 0, 0.5, 0.25], ["As", "8h", 0.1709, 0.1848, 0], ["O", "8g", 0.1823, 0.6823, 0.25], ["O", "8h", 0.1368, 0.3917, 0]], "relaxed_in": "r²SCAN+U (U = 2.4 eV on Ni)", "starting_structure": "a calculated one from the Materials Project"}, "ground_state": {"method": "r²SCAN+U", "program": "dft", "energy_above_hull_meV_per_atom": 0, "magnetic_order": "antiferromagnetic"}, "notes_on_the_results": {"notes": ["The field's k-mesh was a little too coarse. So HSE06's response is corrected by half of the change that PBEsol+U shows from that mesh to a converged one, since HSE06's electronic permittivity changed by about that share in our tests. Uncorrected, the mean electronic permittivity is 3.87. In our tests HSE06's electronic permittivity was 5% below the measured one in MnO, and 7 to 25% below PBEsol+U's in four oxides.", "The Born charges, as means over directions and each element's atoms, are 2.22 for Ni, 2.81 for As and −1.96 for O. A line's dipole needn't follow from the mean Born charges, since their principal values run from 1.74 to 3.54 for As and from −3.64 to −0.72 for O."]}, "run_times": {"this_property": ["r²SCAN+U finite-difference Γ-point phonons with their ground state (28 atoms, 24 k-points, spin-polarised): 13 min on 16 vCPUs (AMD EPYC).", "r²SCAN+U single point with Berry-phase polarisation, 10 runs (28 atoms, 36 k-points, spin-polarised): 2.1 to 13 min each on 4 vCPUs, summing to 81 min.", "r²SCAN+U single point with Berry-phase polarisation, 4 runs (28 atoms, 36 k-points, spin-polarised): 73 s to 4.6 min each on 16 vCPUs, summing to 9.2 min.", "HSE06 single point (28 atoms, 8 k-points, spin-polarised): 25 s on 16 vCPUs (AMD EPYC).", "HSE06 DFPT permittivity and Born charges with their ground state (28 atoms, 8 k-points, spin-polarised): 21 min on 32 vCPUs (AMD EPYC).", "PBEsol+U single point (28 atoms, 24 k-points, spin-polarised): 21 s on 4 vCPUs (Intel Xeon Platinum 8488C).", "PBEsol+U single point (28 atoms, 175 k-points, spin-polarised): 14 s on 16 vCPUs (AMD EPYC).", "PBEsol+U single point with band energies (28 atoms, 175 k-points, bands at 35 k-points, spin-polarised): 4 s on one H100 GPU.", "PBEsol+U single point with band energies (28 atoms, 175 k-points, bands at 10 k-points, spin-polarised): 26 s on 16 vCPUs (AMD EPYC).", "PBEsol+U DFPT permittivity and Born charges with their ground state (28 atoms, 8 k-points, spin-polarised): 5.5 min on 4 vCPUs (Intel Xeon 6975P-C).", "PBEsol+U DFPT permittivity and Born charges with their ground state (28 atoms, 54 k-points, 96-point k-mesh for the field's response in a reduced basis, spin-polarised): 11 min on 16 vCPUs (Intel Xeon).", "Together these used 26 vCPU-hours and 4 s of an H100."]}}